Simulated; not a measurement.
{"formula": "ZnFeO(PO4)", "space_group": "Cc", "property": "infrared spectrum", "method": {"name": "r²SCAN+U (U = 2.5 eV on Fe), from the harmonic vibrations at Γ and the Born charges, with those charges from Berry phases, and with the electronic permittivity in HSE06", "program": "dft", "known_error": "In our tests of r²SCAN on 200 measured infrared and Raman lines of 41 crystals, half of the frequencies were within 1.6% and nine in ten within 7%, soft ones worst, but no intensity was compared with a measurement; none of those tests was on a magnet."}, "notes": ["In our tests HSE06's electronic permittivity was 5% below the measured one in MnO, and 7 to 25% below PBEsol+U's in four oxides.", "By symmetry, the optical modes are 22A′ + 23A″, seen in both Raman and infrared spectra.", "Only a few kinds of bond are examined in naming a mode's motion, so it may also stretch others.", "The lines are at their harmonic, transverse frequencies. Stability away from Γ wasn't calculated. Intensities are areas, averaged over directions and for a mole of the formula as it's written. A relative one has the largest as 100. Brackets give the direction of the field that is absorbed. Only the main shares of the kinetic energy are given.", "The remaining notes are on the crystal's structure and ground state.", "In our tests on oxides, the gap in r²SCAN with a U missed measured ones by 0.5 eV on average, and was about as often too wide as too narrow.", "r²SCAN+U can choose the wrong magnetic order, or give one to a crystal that really has none."], "caution": "Some of these results are doubtful; see the notes after them.", "structure": {"cell": {"a": 7.364, "b": 8.032, "c": 7.07, "beta": 117.69}, "sites": [["Zn", "4a", 0, 0.188, 0], ["Fe", "4a", 0.002, 0.495, 0.2713], ["P", "4a", 0.0026, 0.1402, 0.5211], ["O", "4a", 0.0026, 0.4178, 0.0199], ["O", "4a", 0.0228, 0.2494, 0.355], ["O", "4a", 0.1828, 0.0135, 0.6231], ["O", "4a", 0.3208, 0.4847, 0.9152], ["O", "4a", 0.4831, 0.2532, 0.1912]], "relaxed_in": "r²SCAN+U (U = 2.5 eV on Fe)", "starting_structure": "a calculated one from the Alexandria database"}, "values": {"infrared_active_lines": 45, "strongest_line_cm-1": 643, "its_intensity_km_per_mol": 1147, "total_intensity_km_per_mol": 7109, "highest_polar_longitudinal_frequency_cm-1": 1144, "lines": [{"frequency_cm-1": 24, "symmetry": "A″ (∥ b)", "relative_intensity": 0, "raman_active": true, "kinetic_energy": "Zn 57%, O 36%"}, {"frequency_cm-1": 56, "symmetry": "A′ (⊥ b)", "relative_intensity": 6, "raman_active": true, "kinetic_energy": "Zn 63%, Fe 22%"}, {"frequency_cm-1": 76, "symmetry": "A″ (∥ b)", "relative_intensity": 0, "raman_active": true, "kinetic_energy": "Zn 92%"}, {"frequency_cm-1": 78, "symmetry": "A′ (⊥ b)", "relative_intensity": 5, "raman_active": true, "kinetic_energy": "Zn 59%, O 24%"}, {"frequency_cm-1": 125, "symmetry": "A″ (∥ b)", "relative_intensity": 0, "raman_active": true, "kinetic_energy": "O 66%, Zn 17%"}, {"frequency_cm-1": 127, "symmetry": "A′ (⊥ b)", "relative_intensity": 0, "raman_active": true, "kinetic_energy": "O 82%", "motion": "turns PO₄ groups"}, {"frequency_cm-1": 132, "symmetry": "A″ (∥ b)", "relative_intensity": 0, "raman_active": true, "kinetic_energy": "O 68%"}, {"frequency_cm-1": 163, "symmetry": "A″ (∥ b)", "relative_intensity": 0, "raman_active": true, "kinetic_energy": "O 63%, Zn 21%"}, {"frequency_cm-1": 178, "symmetry": "A′ (⊥ b)", "relative_intensity": 8, "raman_active": true, "kinetic_energy": "O 52%, Fe 37%"}, {"frequency_cm-1": 201, "symmetry": "A′ (⊥ b)", "relative_intensity": 3, "raman_active": true, "kinetic_energy": "O 57%, Zn 29%"}, {"frequency_cm-1": 202, "symmetry": "A″ (∥ b)", "relative_intensity": 5, "raman_active": true, "kinetic_energy": "Fe 63%, O 29%"}, {"frequency_cm-1": 214, "symmetry": "A″ (∥ b)", "relative_intensity": 0, "raman_active": true, "kinetic_energy": "O 84%", "motion": "turns PO₄ groups"}, {"frequency_cm-1": 215, "symmetry": "A′ (⊥ b)", "relative_intensity": 16, "raman_active": true, "kinetic_energy": "O 43%, Fe 33%, Zn 18%"}, {"frequency_cm-1": 220, "symmetry": "A′ (⊥ b)", "relative_intensity": 27, "raman_active": true, "kinetic_energy": "Fe 60%, O 33%"}, {"frequency_cm-1": 232, "symmetry": "A′ (⊥ b)", "relative_intensity": 30, "raman_active": true, "kinetic_energy": "O 48%, Fe 47%"}, {"frequency_cm-1": 254, "symmetry": "A″ (∥ b)", "relative_intensity": 6, "raman_active": true, "kinetic_energy": "Fe 73%, O 17%"}, {"frequency_cm-1": 262, "symmetry": "A′ (⊥ b)", "relative_intensity": 4, "raman_active": true, "kinetic_energy": "O 79%, Fe 15%", "motion": "turns PO₄ groups"}, {"frequency_cm-1": 284, "symmetry": "A″ (∥ b)", "relative_intensity": 0, "raman_active": true, "kinetic_energy": "O 83%"}, {"frequency_cm-1": 311, "symmetry": "A″ (∥ b)", "relative_intensity": 28, "raman_active": true, "kinetic_energy": "O 52%, Zn 17%, Fe 16%"}, {"frequency_cm-1": 313, "symmetry": "A″ (∥ b)", "relative_intensity": 4, "raman_active": true, "kinetic_energy": "O 82%"}, {"frequency_cm-1": 331, "symmetry": "A′ (⊥ b)", "relative_intensity": 0, "raman_active": true, "kinetic_energy": "O 66%, Zn 20%"}, {"frequency_cm-1": 354, "symmetry": "A′ (⊥ b)", "relative_intensity": 0, "raman_active": true, "kinetic_energy": "O 83%"}, {"frequency_cm-1": 355, "symmetry": "A′ (⊥ b)", "relative_intensity": 1, "raman_active": true, "kinetic_energy": "O 90%"}, {"frequency_cm-1": 355, "symmetry": "A″ (∥ b)", "relative_intensity": 0, "raman_active": true, "kinetic_energy": "O 84%", "motion": "bends PO₄ groups"}, {"frequency_cm-1": 419, "symmetry": "A″ (∥ b)", "relative_intensity": 0, "raman_active": true, "kinetic_energy": "Fe 60%, O 25%"}, {"frequency_cm-1": 472, "symmetry": "A′ (⊥ b)", "relative_intensity": 0, "raman_active": true, "kinetic_energy": "O 96%", "motion": "bends PO₄ groups"}, {"frequency_cm-1": 520, "symmetry": "A′ (⊥ b)", "relative_intensity": 5, "raman_active": true, "kinetic_energy": "O 73%, P 25%", "motion": "bends PO₄ groups"}, {"frequency_cm-1": 520, "symmetry": "A″ (∥ b)", "relative_intensity": 3, "raman_active": true, "kinetic_energy": "O 83%", "motion": "bends PO₄ groups"}, {"frequency_cm-1": 548, "symmetry": "A″ (∥ b)", "relative_intensity": 0, "raman_active": true, "kinetic_energy": "O 79%, P 21%", "motion": "bends PO₄ groups"}, {"frequency_cm-1": 556, "symmetry": "A′ (⊥ b)", "relative_intensity": 4, "raman_active": true, "kinetic_energy": "O 70%, P 26%", "motion": "bends PO₄ groups"}, {"frequency_cm-1": 564, "symmetry": "A″ (∥ b)", "relative_intensity": 0, "raman_active": true, "kinetic_energy": "O 77%, P 22%", "motion": "bends PO₄ groups"}, {"frequency_cm-1": 599, "symmetry": "A″ (∥ b)", "relative_intensity": 42, "raman_active": true, "kinetic_energy": "O 83%", "motion": "stretches Zn–O"}, {"frequency_cm-1": 606, "symmetry": "A′ (⊥ b)", "relative_intensity": 12, "raman_active": true, "kinetic_energy": "O 85%", "motion": "stretches Zn–O"}, {"frequency_cm-1": 643, "symmetry": "A′ (⊥ b)", "relative_intensity": 100, "raman_active": true, "kinetic_energy": "O 84%", "motion": "stretches Fe–O"}, {"frequency_cm-1": 646, "symmetry": "A″ (∥ b)", "relative_intensity": 14, "raman_active": true, "kinetic_energy": "O 77%, P 21%", "motion": "bends PO₄ groups"}, {"frequency_cm-1": 657, "symmetry": "A′ (⊥ b)", "relative_intensity": 13, "raman_active": true, "kinetic_energy": "O 80%, P 17%", "motion": "bends PO₄ groups"}, {"frequency_cm-1": 677, "symmetry": "A″ (∥ b)", "relative_intensity": 1, "raman_active": true, "kinetic_energy": "O 92%", "motion": "stretches Fe–O"}, {"frequency_cm-1": 946, "symmetry": "A′ (⊥ b)", "relative_intensity": 90, "raman_active": true, "kinetic_energy": "O 60%, P 40%", "motion": "stretches P–O antisymmetrically"}, {"frequency_cm-1": 950, "symmetry": "A″ (∥ b)", "relative_intensity": 0, "raman_active": true, "kinetic_energy": "O 62%, P 38%", "motion": "stretches P–O antisymmetrically"}, {"frequency_cm-1": 963, "symmetry": "A″ (∥ b)", "relative_intensity": 1, "raman_active": true, "kinetic_energy": "O 97%", "motion": "stretches P–O symmetrically"}, {"frequency_cm-1": 970, "symmetry": "A′ (⊥ b)", "relative_intensity": 1, "raman_active": true, "kinetic_energy": "O 98%", "motion": "stretches P–O symmetrically"}, {"frequency_cm-1": 1014, "symmetry": "A′ (⊥ b)", "relative_intensity": 20, "raman_active": true, "kinetic_energy": "O 59%, P 41%", "motion": "stretches P–O antisymmetrically"}, {"frequency_cm-1": 1036, "symmetry": "A″ (∥ b)", "relative_intensity": 89, "raman_active": true, "kinetic_energy": "O 59%, P 41%", "motion": "stretches P–O antisymmetrically"}, {"frequency_cm-1": 1043, "symmetry": "A′ (⊥ b)", "relative_intensity": 65, "raman_active": true, "kinetic_energy": "O 60%, P 39%", "motion": "stretches P–O antisymmetrically"}, {"frequency_cm-1": 1068, "symmetry": "A″ (∥ b)", "relative_intensity": 13, "raman_active": true, "kinetic_energy": "O 61%, P 39%", "motion": "stretches P–O antisymmetrically"}]}, "ground_state": {"method": "r²SCAN+U", "program": "dft", "energy_above_hull_meV_per_atom": 38, "magnetic_order": "antiferromagnetic"}, "notes_on_the_results": {"notes": ["The second strongest line, at 946 cm⁻¹, is 90% as strong as the strongest, so a small error could make them change places.", "The Born charges, as means over directions and each element's atoms, are 2.21 for Zn, 4.09 for Fe, 3.83 for P and −2.03 for O. A line's dipole needn't follow from the mean Born charges, since their principal values run from 1.69 to 2.68 for Zn, from 3.31 to 5.19 for Fe and from −4.00 to −1.07 for O."]}, "run_times": {"this_property": ["r²SCAN+U finite-difference Γ-point phonons with their ground state (32 atoms, 48 k-points, spin-polarised): 11 min on 16 vCPUs (AMD EPYC).", "r²SCAN+U single point with Berry-phase polarisation, 49 runs (32 atoms, 4×4×4 k-mesh, spin-polarised): 23 s to 2.7 min each on 16 vCPUs, summing to 47 min.", "HSE06 single point (32 atoms, 16 k-points, spin-polarised): 84 s on 16 vCPUs (Intel Xeon).", "HSE06 DFPT permittivity and Born charges with their ground state (32 atoms, 16 k-points, further k-points of its own for the field's response, spin-polarised): 12 min on 32 vCPUs (Intel Xeon).", "Together these used 22 vCPU-hours."]}}